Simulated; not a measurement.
{"formula": "Mg2Pt9Au", "space_group": "P4/mmm", "property": "Bader charges", "method": {"name": "r²SCAN, with Bader's analysis of the density", "program": "our DFT code", "known_error": "In our tests on over 100 crystals, our DFT code's and VASP's mean charges of an element differed by 0.01 e in the median, and by about 0.3 e at most, in perchlorates, where our DFT code's match a calculation with all the electrons."}, "notes": ["Sites are numbered by element in the order of the structure's list, and are given only where an element's atoms differ by 0.05 e or more.", "A Bader charge is not an oxidation state: in a salt it's usually smaller, and in an alloy it also counts how the atoms share the space.", "Our own script averages the atoms' charges, and gives any maximum of the density on a bond between two like atoms of a non-metal or metalloid to those atoms.", "Electrons between the atoms, as in an electride, count as an atom's unless the density has a maximum there.", "The values leave out spin–orbit coupling."], "values": {"mean_charges_e": {"Mg": 1.67, "Pt": -0.38, "Au": 0.06}, "charges_of_unlike_sites_e": {"Pt1": -0.08, "Pt2": -0.53, "Pt3": -0.5, "Pt4": -0.31}, "mean_basin_volumes_Å3": {"Mg": 4.9, "Pt": 17.7, "Au": 15.6}}, "structure": {"cell": {"a": 3.934, "c": 11.92}, "sites": [["Mg", "2g", 0, 0, 0.3348], ["Pt", "1c", 0.5, 0.5, 0], ["Pt", "2e", 0, 0.5, 0.5], ["Pt", "2h", 0.5, 0.5, 0.3366], ["Pt", "4i", 0, 0.5, 0.1721], ["Au", "1a", 0, 0, 0]], "relaxed_in": "r²SCAN", "starting_structure": "a calculated one from the Alexandria database"}, "ground_state": {"method": "r²SCAN", "program": "our DFT code", "energy_above_hull_meV_per_atom": 25, "magnetic_order": "none"}, "run_times": {"this_property": ["Our DFT code, r²SCAN single point with Bader charges (12 atoms, 486 k-points): 77 s on 4 vCPUs (Intel Xeon)."]}}